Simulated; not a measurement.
{"formula": "La4Bi2PTe", "space_group": "P2/m", "property": "orbital make-up of the electronic states", "method": {"name": "r²SCAN+rVV10, with Löwdin's projections of the states", "program": "our DFT code", "known_error": "In our tests on 61 crystals, our DFT code and VASP agreed within 0.05 eV on a centre and 1 point on a share nine times in ten, but another choice of orbitals often changes a share by 10 to 60% of itself, and typically moves a centre by 0.1 eV, or by 0.3 for an early metal's d and 0.7 for a metal's p."}, "notes": ["Our DFT code projects the states on free atoms' orbitals, made orthogonal by Löwdin's method, and our own script averages over energy, so counts and shares are approximate.", "A shell's centre is the mean energy of the middle 80% of its filled states, over all its element's atoms, and its marks are the means around their 10% and 90% points. Its count includes its share of the bonds, so a formally empty shell has one too.", "Energies are from the Fermi level, and states are counted down to −12 eV, or −17 for La 5d, Bi 6s, Bi 6p, P 3p, Te 5s and Te 5p. A shell may have gaps between its marks, so its centre is a mean and needn't be a level. Weight in a distant band can pull a mark far out, and the centre too.", "Densities of states are of both spins, and are converged to about 5%, except beside narrow peaks and in dips. Those at the Fermi level are averaged over about 0.1 eV, so beside a steep edge they take in its tail.", "The rest of the states lies in shells that aren't named, such as most elements' outer s, or in no orbital, as between the atoms. Most metals' empty p shells aren't projected on, so their neighbours' counts and shares take in part of that weight.", "The d shell of La is wide enough to take in part of the neighbours' states, so its weight in the filled states and at the Fermi level can be too high.", "The f shell of La is empty in the free atom, so its count is mixed in from other states, and its weight in the filled states and at the Fermi level depends much on the projection.", "These states are calculated without spin–orbit coupling, which would split Bi 6p and Te 5p."], "structure": {"cell": {"a": 7.866, "b": 4.542, "c": 7.911, "beta": 109.33}, "sites": [["La", "2m", 0.2669, 0, 0.7684], ["La", "2n", 0.2586, 0.5, 0.2383], ["Bi", "1a", 0, 0, 0], ["Bi", "1f", 0, 0.5, 0.5], ["P", "1e", 0.5, 0.5, 0], ["Te", "1g", 0.5, 0, 0.5]], "relaxed_in": "r²SCAN+rVV10", "starting_structure": "a calculated one from the Alexandria database"}, "values": {"filled_shells": {"La 5d": {"electrons_per_atom": 2.0, "centre_eV": null, "lower_mark_eV": null, "upper_mark_eV": -0.8}, "La 4f": {"electrons_per_atom": 0.2, "centre_eV": -1.86, "lower_mark_eV": -4.4, "upper_mark_eV": -0.5}, "Bi 6s": {"electrons_per_atom": 1.6, "centre_eV": -10.62, "lower_mark_eV": -10.8, "upper_mark_eV": -10.3}, "Bi 6p": {"electrons_per_atom": 3.7, "centre_eV": -2.05, "lower_mark_eV": -3.1, "upper_mark_eV": -1.3}, "P 3p": {"electrons_per_atom": 3.9, "centre_eV": -2.55, "lower_mark_eV": -3.1, "upper_mark_eV": -1.7}, "Te 5s": {"electrons_per_atom": 1.6, "centre_eV": -12.06, "lower_mark_eV": -12.2, "upper_mark_eV": -11.8}, "Te 5p": {"electrons_per_atom": 4.4, "centre_eV": -3.86, "lower_mark_eV": -4.4, "upper_mark_eV": -2.6}}, "states_at_the_fermi_level_per_eV_per_atom": 0.31, "mean_states_per_eV_per_atom_in_ranges_from_the_fermi_level": {"−1.5 to 0 eV": 0.3, "−0.3 to 0 eV": 0.25, "0 to 0.3 eV": 0.44, "0 to 1.5 eV": 0.83}, "shares_at_the_fermi_level_percent": {"La 5d": 72, "La 4f": 11, "Bi 6p": 7, "P 3p": 2, "Te 5p": 2, "the rest": 5}, "states_at_the_fermi_level_per_eV_per_atom_of_its_element": {"La 5d": 0.45, "La 4f": 0.071, "Bi 6s": 0.001, "Bi 6p": 0.092, "P 3p": 0.059, "Te 5s": 0.003, "Te 5p": 0.046}}, "ground_state": {"method": "r²SCAN+rVV10", "program": "our DFT code", "energy_above_hull_meV_per_atom": 51, "magnetic_order": "none"}, "notes_on_the_results": {"notes": ["Part of La 5d lies far down, among the s bands, which pull its lower mark down to −7.9 eV, and can pull its centre too, which comes out at −2.67 eV, so neither is given as a value.", "Within 1.5 eV of the Fermi level the density of states, per eV and atom and averaged over about 0.1 eV, is highest (2.47) at the upper end of that range. Within 1.5 eV of the Fermi level it is lowest (0.063) at −0.70 eV."]}, "run_times": {"this_property": ["Our DFT code, r²SCAN+rVV10 single point with density of states (8 atoms, 200 k-points, 1,215-point k-mesh for the density of states): 44 s on 16 vCPUs (AMD EPYC)."]}}